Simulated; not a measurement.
{"formula": "Ti3MoPd", "space_group": "Cmcm", "property": "Bader charges", "method": {"name": "r²SCAN, with Bader's analysis of the density", "program": "our DFT code", "known_error": "In our tests on over 100 crystals, our DFT code's and VASP's mean charges of an element differed by 0.01 e in the median, and by about 0.3 e at most, in perchlorates, where our DFT code's match a calculation with all the electrons."}, "notes": ["Sites are numbered by element in the order of the structure's list, and are given only where an element's atoms differ by 0.05 e or more.", "A Bader charge is not an oxidation state: in a salt it's usually smaller, and in an alloy it also counts how the atoms share the space.", "Our own script averages the atoms' charges, and gives any maximum of the density on a bond between two like atoms of a non-metal or metalloid to those atoms.", "Electrons between the atoms, as in an electride, count as an atom's unless the density has a maximum there."], "structure": {"cell": {"a": 4.43, "b": 15.926, "c": 4.438}, "sites": [["Ti", "4c", 0, 0.054, 0.25], ["Ti", "4c", 0, 0.2497, 0.25], ["Ti", "4c", 0, 0.4439, 0.25], ["Mo", "4c", 0, 0.8488, 0.25], ["Pd", "4c", 0, 0.6501, 0.25]], "relaxed_in": "r²SCAN", "starting_structure": "a calculated one from the Alexandria database"}, "values": {"mean_charges_e": {"Ti": 0.94, "Mo": -1.13, "Pd": -1.7}, "charges_of_unlike_sites_e": {"Ti1": 0.77, "Ti2": 1.27, "Ti3": 0.79}, "mean_basin_volumes_Å3": {"Ti": 11.9, "Mo": 21.3, "Pd": 21.4}}, "ground_state": {"method": "r²SCAN", "program": "our DFT code", "energy_above_hull_meV_per_atom": 25, "magnetic_order": "none"}, "run_times": {"this_property": ["Our DFT code, r²SCAN single point with Bader charges (10 atoms, 576 k-points): 29 s on 4 vCPUs (AMD EPYC)."]}}